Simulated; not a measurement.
{"formula": "AgMg2AlTe4", "space_group": "I-42m", "property": "point defect", "of": {"defect": "Te vacancy"}, "method": {"name": "r²SCAN+rVV10 supercell at one k-point, searched from several starting structures in PBEsol, corrected for its size, and set against HSE06's band edges", "program": "VASP 6.6.1, with our DFT code for the band edges and the permittivity, and pydefect 0.10.1 for the correction", "known_error": "Seven anion vacancies' levels were 0.6 eV from measured ones on average; formation energies were 0.5 eV off for Schottky and Frenkel pairs, nearly all in halides, and a like calculation of neutral oxygen vacancies was 0.8 eV off."}, "notes": ["Charges from +2 to −4 were calculated, in a supercell of 48 atoms whose images lie 11.9 Å apart. There, at one mean-value k-point, away from Γ, VASP relaxed 23 defect structures with PBEsol, and then, with r²SCAN+rVV10, the best at each charge that the defect held. A relaxation stops, often at its first step in the second functional, once it is predicted to gain under 4 meV more in the first or 8 meV in the second, and that gain is counted. One that runs out of steps may have up to 50 meV left. The size correction (after Kumagai and Oba) uses a static permittivity of 8.0 to 8.1 by axis.", "The remaining notes are on the crystal's structure and ground state.", "r²SCAN+rVV10 puts Cu's and Ag's filled d levels too high, so such a compound's gap is typically 0.6 to 1.1 eV too narrow, and can close.", "With spin–orbit coupling a gap in r²SCAN+rVV10 is usually too narrow, so it needn't be nearer the real one than the gap without."], "caution": "Some of these results are doubtful; see the notes after them.", "values": {"host_band_gap_eV": 2.68, "stable_charges": [2, 0, -1, -2], "transition_levels": [{"charges": "+2/0", "above_valence_band_eV": 0.75, "below_conduction_band_eV": 1.93}, {"charges": "0/-1", "above_valence_band_eV": 1.9, "below_conduction_band_eV": 0.78}, {"charges": "-1/-2", "above_valence_band_eV": 2.5, "below_conduction_band_eV": 0.18}], "formation_energy_with_fermi_level_at_valence_band_top_eV": {"+2": 1.15, "+1": 2.44, "0": 2.65, "-1": 4.55, "-2": 7.05, "-3": 10.58}, "formation_energy_with_fermi_level_in_mid_gap_eV": 2.65, "growth_for_these_energies": {"favours_the_defect": "most", "chemical_potentials_from_elements_at_0_K_eV": {"Te": -0.42}, "in_equilibrium_with": ["the phases into which the crystal would decompose, in its place", "elemental Ag", "solid MgTe from the Materials Project", "solid AgAlTe₂ from the Materials Project", "solid MgAl₂Te₄ (structure by analogy)"]}, "opposite_growth": {"chemical_potentials_from_elements_at_0_K_eV": {"Te": -0.09}, "in_equilibrium_with": ["the phases into which the crystal would decompose, in its place", "solid MgTe from the Materials Project", "solid MgTe₂ from the Materials Project"], "adds_to_formation_energy_eV": 0.33}, "unpaired_electrons": {"+2": 0, "0": 0, "-1": 1, "-2": 0}, "capture_of_a_carrier": {"charge_before": -1, "captures": "hole", "zero_phonon_line_eV": 1.9, "relaxation_energy_eV": 0.36, "mean_phonon_energy_meV": 22, "huang_rhys_factor": 16.5, "classical_barrier_to_nonradiative_capture_eV": 1.61, "emission_peak_if_radiative_eV": 1.54, "emission_width_at_300_K_eV": 0.33}}, "structure": {"cell": {"a": 6.402, "c": 12.414}, "sites": [["Ag", "2a", 0, 0, 0], ["Mg", "4d", 0, 0.5, 0.25], ["Al", "2b", 0, 0, 0.5], ["Te", "8i", 0.2378, 0.2378, 0.3794]], "relaxed_in": "r²SCAN+rVV10", "starting_structure": "a calculated one from the Alexandria database"}, "ground_state": {"method": "r²SCAN+rVV10", "program": "our DFT code", "energy_above_hull_meV_per_atom": 6, "magnetic_order": "none"}, "notes_on_the_results": {"notes": ["Aligned by the mean electrostatic potential, HSE06's valence-band top lies 0.31 eV below r²SCAN+rVV10's, and its conduction-band bottom 0.07 eV above r²SCAN+rVV10's, whose gap is 2.30 eV with the supercell's settings. These values leave out spin–orbit coupling, which narrows the ground state's gap by 0.19 eV. Unless it is said below, a deep level stays put while those edges move, so its depth changes by that edge's shift.", "The level (+2/0) takes more than one electron at once (negative U), and there the charge +1 lies 0.54 eV higher.", "At a charge of +2, its nearest Al (at first 2.62 Å away) moves about 0.7 Å outwards, its 2 nearest Mg (at first 2.78 Å away) move about 0.75 Å outwards, and its nearest Ag (at first 2.81 Å away) moves about 0.7 Å outwards. At a charge of 0, one Ag atom nearby moves 1.8 Å towards the site, and then has 1 Al at 2.62 Å and 2 Mg at 3.03 to 3.09 Å. At a charge of −1, with one unpaired electron and 45% of the atoms' spin on one Al and one Ag, one Ag atom nearby moves 2.0 Å towards the site, and then has 1 Al at 2.58 Å and 2 Mg at 2.83 Å. At a charge of −2, one Ag atom nearby moves 2.0 Å towards the site, and then has 1 Al at 2.50 Å and 2 Mg at 2.76 Å.", "These energies put the crystal 6 meV per atom above its competing phases of other formulas, which is within the functional's error, so it is taken as level with them, which narrows the chemical potentials' range or fixes them.", "At a charge of −1 the defect can capture a hole from the valence-band top, which frees 1.90 eV. The atoms then move, by 5.8 amu^½ Å in mass-weighted distance, and give 0.36 eV to phonons, so the emission peaks at 1.54 eV. Of that relaxation, 0.07 eV is the correction for the cell's size, mostly for the ions' polarisation beyond it. The motion and its forces are only those within the cell. By the forces that set off that motion, the phonons' mean energy is 22 meV, and so the Huang–Rhys factor is 17. That makes the band 0.21 eV wide at half its height in the cold, and 0.33 eV at 300 K. The two states' parabolas cross 1.6 eV up, which is the classical barrier to capture without light. Any error in HSE06's gap passes into these energies. Stiff modes rule the phonons' mean energy, so the Huang–Rhys factor is a lower bound. In our tests in GaN, this method's emission peaks were 0.15 to 0.9 eV too low.", "That near the conduction-band bottom, and at so high a charge, (−1/−2) may not lie in the gap at all, given the error of the correction for the cell's size.", "With the Fermi level at the valence-band top, the formation energy is 14.41 eV at a charge of −4. By these runs that charge is never stable, and in a larger cell the defect may not keep it.", "The size correction reaches 2.3 eV, so the energy at a charge of −3 is less sure. Only the nearest neighbours are listed, so longer bonds may be left out. HSE06 often makes so wide a gap too narrow, by a few tenths of an eV or, in the widest, by over 2 eV, so levels may lie further from one edge or both than is given, and one just inside the true gap may be missed. The edges' error also passes into the formation energies of charged states, and of those with a shallow or localised carrier."]}, "run_times": {"this_property": ["Our DFT code, r²SCAN single point, 2 runs (8 atoms): 10 s (36 k-points) and 26 s (147 k-points) on 4 vCPUs.", "Our DFT code, r²SCAN single point with band energies, 3 runs (8 atoms): from 5 s (75 k-points, bands at 4 k-points) to 17 s (36 k-points, bands at 39 k-points) on 4 vCPUs (Intel Xeon 6975P-C), summing to 30 s.", "Our DFT code, HSE06 single point with band energies (8 atoms, 75 k-points, bands at 3 k-points): 78 s on 16 vCPUs (AMD EPYC).", "Our DFT code, r²SCAN DFPT Γ-point phonons, permittivity and Born charges with their ground state (8 atoms, 75 k-points, 7×7×7 k-mesh for the density and further k-points of its own for the field's response): 43 s on 16 vCPUs (AMD EPYC).", "pydefect, finite-size charge corrections, 27 runs: 2 to 4 s each on 4 vCPUs (AMD EPYC), summing to 68 s.", "Its runs, timed or not, include those on the perfect crystal, and any on an element, but not those behind its hull of competing phases."]}}